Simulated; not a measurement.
{"formula": "BaLa2CuO5", "space_group": "I4/mcm", "property": "magnetic ground state among collinear orders", "method": {"name": "r²SCAN", "program": "dft", "known_error": "On insulators without a U in our tests, it told rightly whether a magnet has a net moment or is an antiferromagnet in 124 of 135, missed measured ordered moments by 0.4 μB on average, and gave an order to 9 of 22 that really have none. Its competing phases and elements may have used any of our builds. Put on one zero, their energies agreed within 0.13 meV per atom in nine of ten, but about one magnetic run in fifty ended in another state."}, "notes": ["The moments are spins alone, and a site's is that within a sphere whose radius is about 0.4 of its atom's shortest bond.", "A label such as O2 counts that element's sites, in the structure's order."], "caution": "Some of these results are doubtful; see the notes after them.", "values": {"magnetic_order": "antiferromagnetic", "kind_of_order_is_decided_in_this_method": true, "net_moment_μB_per_formula_unit": 0.0, "site_moments_μB": {"Cu": [0.59, -0.59], "O2": [0.13, -0.13, 0.05, -0.05]}, "list_of_orders_from_another_structure_or_filling": [{"order": "spins opposed in half of the Cu–Cu pairs at 4.86 Å and half at 5.81 Å", "energy_meV_per_magnetic_atom": -58}, {"order": "spins opposed in half of the Cu–Cu pairs at 4.86 Å and all at 5.81 Å", "energy_meV_per_magnetic_atom": -52}, {"order": "spins opposed in half of the Cu–Cu pairs at 4.86 Å and none at 5.81 Å", "energy_meV_per_magnetic_atom": -52}, {"order": "parallel spins", "energy_meV_per_magnetic_atom": 0}, {"order": "spins opposed in all of the Cu–Cu pairs at 4.86 Å and none at 5.81 Å", "energy_meV_per_magnetic_atom": 25}, {"order": "the ground state's order (spins opposed in all of the Cu–Cu pairs at 4.86 Å and all at 5.81 Å)", "energy_meV_per_magnetic_atom": 32}]}, "measured": ["Measured on La4Ba2Cu2O10 (La 422-phase, tetragonal P4/mbm): saturation moment per atom 0.95 μB (per Cu atom)."], "structure": {"cell": {"a": 6.88, "c": 11.634}, "sites": [["Ba", "4a", 0, 0, 0.25], ["La", "8h", 0.1738, 0.6738, 0], ["Cu", "4b", 0, 0.5, 0.25], ["O", "4c", 0, 0, 0], ["O", "16l", 0.142, 0.642, 0.368]], "relaxed_in": "r²SCAN", "starting_structure": "a calculated one from the Alexandria database"}, "ground_state": {"method": "r²SCAN", "program": "dft", "energy_above_hull_meV_per_atom": 55}, "notes_on_the_results": {"notes": ["By their coarse meshes of k-points, the list's energies can be several meV off.", "The crystal lies 55 meV per atom above another structure of this formula, one from our own calculations in space group P4/mbm.", "Spins are opposed in all of the Cu–Cu pairs at 4.86 Å and in all at 5.82 Å. The spins form alternating (101) layers, 3.0 Å apart.", "This is the lowest state found from ten collinear starts. The list's distances and energies, per Cu, are from rougher runs with fewer k-points, on the structure to which parallel spins first relaxed. With the two compared states relaxed and with the full k-points, this state lies 2.9 meV per Cu below parallel spins. The order that is lowest in the list has no final run to set against this one, so the pattern of the opposed spins is in doubt. The list leaves out further states, from +20 up. In the list, the states at 0, +25 and +32 are metals.", "The starting structure's symmetry leaves electrons in a partly filled degenerate level, which this order's lower symmetry splits. Parallel spins weren't found with the same distortion, so the small difference between the two may hold more than a coupling of the spins.", "A distortion to a lower symmetry strains the crystal by up to 0.8% and shifts atoms by up to 0.06 Å, which is averaged out in the structure that is given. Before that averaging, Cu has 4 O (2 at 1.89 and 2 at 2.00 Å).", "The list is from before parallel spins gained 105 meV per Cu, so its differences hold much of that gain, and aren't couplings of the spins.", "Without a U, the gap in r²SCAN of a compound with moments on an open d shell can be several times too narrow."]}}